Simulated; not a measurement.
{"formula": "Zn2SnGeP4", "space_group": "I-4", "property": "piezoelectric response", "method": {"name": "r²SCAN, from the Berry phases and stresses of strained cells, the Born charges and the vibrations at Γ, at 0 K", "program": "dft", "known_error": "In our tests of r²SCAN on three crystals like wurtzite, d₃₃ was 2 to 20% from the measured one, and a soft crystal's coefficients, or those whose electrons' and atoms' parts largely cancel, can be much further off."}, "notes": ["The coefficients are the independent ones of one domain, in Voigt's notation, with x along a and y in the plane of a and b. e is for a held strain, and d for a free crystal.", "The values leave out spin–orbit coupling.", "The remaining notes are on the crystal's structure and ground state.", "The gap in r²SCAN is typically 20 to 30% too narrow, by our tests."], "caution": "Some of these results are doubtful; see the notes after them.", "values": {"largest_longitudinal_e_C_per_m2": 0.04, "largest_longitudinal_d_pC_per_N": 0.4, "largest_shear_d_pC_per_N": 1.0, "size_of_hydrostatic_d_pC_per_N": 0.0, "largest_longitudinal_g_mV_m_per_N": 3.4, "largest_thickness_coupling_k2_percent": 0.0, "largest_shear_thickness_coupling_k2_percent": 0.0, "largest_clamped_film_e31f_C_per_m2": 0.06, "largest_harvesting_figure_GPa": 0.0, "e_C_per_m2": {"e14": 0.03, "e15": -0.01, "e31": -0.02, "e36": 0.05}, "d_pC_per_N": {"d14": 0.4, "d15": -0.2, "d31": -0.3, "d36": 0.8}, "elastic_constants_GPa": {"C11": 122, "C12": 55.4, "C13": 57.2, "C33": 124, "C44": 63.0, "C66": 62.0, "C16": -0.5}}, "structure": {"cell": {"a": 5.548, "c": 11.037}, "sites": [["Zn", "2a", 0, 0, 0], ["Zn", "2c", 0, 0.5, 0.25], ["Sn", "2b", 0, 0, 0.5], ["Ge", "2d", 0, 0.5, 0.75], ["P", "8g", 0.2349, 0.2417, 0.8694]], "relaxed_in": "r²SCAN", "starting_structure": "a calculated one from the Open Quantum Materials Database"}, "ground_state": {"method": "r²SCAN", "program": "dft", "energy_above_hull_meV_per_atom": 7, "magnetic_order": "none"}, "notes_on_the_results": {"notes": ["The longitudinal e is largest in size along (x, y, z) = (0.46, 0.68, 0.58), at +0.04 C/m². Of that, +0.69 comes from the electrons with the atoms held, and −0.65 from the atoms' shifts.", "A plate's most nearly longitudinal thickness vibration has a coupling k² of under 0.1%, however the plate is cut. A shear thickness vibration's k² is under 0.1% in any cut.", "In a film that its substrate holds in the plane, the transverse coefficient e₃₁,f, which is the charge on its faces for a stretch in the plane, is up to 0.06 C/m² in size, with the film's normal along c. The harvesting figure e₃₁,f²/ε is under 0.1 GPa.", "In size, the largest longitudinal d is 0.4 pC/N, along (x, y, z) = (0.41, 0.70, 0.58). The largest voltage coefficient g of a plate with electrodes on its faces, which is d over the free crystal's permittivity, both along its normal, is 3.4 mV m/N, along (x, y, z) = (0.42, 0.70, 0.58). The largest shear coefficient of any cut is 1.0 pC/N in size, with the field along c, and the shear in the plane normal to the field. The crystal isn't polar, so an equal pressure on all sides gives no polarisation.", "No total e here reaches 0.1 C/m², and two programs' values can differ by 0.02 C/m², so e and the figures that follow from it are rough."]}, "run_times": {"this_property": ["r²SCAN DFPT Γ-point phonons, permittivity and Born charges with their ground state (8 atoms, 5×5×5 k-mesh, 6×6×6 k-mesh for the field's response in a reduced basis): 3.5 min on 16 vCPUs (AMD EPYC).", "r²SCAN single point with Berry-phase polarisation, 5 runs (8 atoms, 6×6×6 k-mesh): 17 to 40 s each on 4 vCPUs (AMD EPYC), summing to 2.4 min.", "Together these used 66 vCPU-minutes."]}}